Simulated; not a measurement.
{"formula": "Pd6Cu5P", "space_group": "Immm", "property": "orbital make-up of the electronic states", "method": {"name": "r²SCAN, with Löwdin's projections of the states", "program": "our DFT code", "known_error": "In our tests on 61 crystals, our DFT code and VASP agreed within 0.05 eV on a centre and 1 point on a share nine times in ten, but another choice of orbitals often changes a share by 10 to 60% of itself, and typically moves a centre by 0.1 eV, or by 0.3 for an early metal's d and 0.7 for a metal's p."}, "notes": ["Our DFT code projects the states on free atoms' orbitals, made orthogonal by Löwdin's method, and our own script averages over energy, so counts and shares are approximate.", "A shell's centre is the mean energy of the middle 80% of its filled states, over all its element's atoms, and its marks are the means around their 10% and 90% points. Its count includes its share of the bonds, so a formally empty shell has one too.", "Energies are from the Fermi level, and states are counted down to −12 eV, or −17 for P 3p. A shell may have gaps between its marks, so its centre is a mean and needn't be a level. Weight in a distant band can pull a mark far out, and the centre too.", "Densities of states are of both spins, and are converged to about 5%, except beside narrow peaks and in dips. Those at the Fermi level are averaged over about 0.1 eV, so beside a steep edge they take in its tail.", "The rest of the states lies in shells that aren't named, such as most elements' outer s, or in no orbital, as between the atoms. Most metals' empty p shells aren't projected on, so their neighbours' counts and shares take in part of that weight."], "structure": {"cell": {"a": 4.076, "b": 6.52, "c": 11.973}, "sites": [["Pd", "4g", 0, 0.2816, 0], ["Pd", "8l", 0, 0.2289, 0.341], ["Cu", "2b", 0, 0.5, 0.5], ["Cu", "4i", 0, 0, 0.1576], ["Cu", "4j", 0.5, 0, 0.3082], ["P", "2c", 0.5, 0.5, 0]], "relaxed_in": "r²SCAN", "starting_structure": "a calculated one from the Alexandria database"}, "values": {"filled_shells": {"Pd 4d": {"electrons_per_atom": 9.4, "centre_eV": -3.21, "lower_mark_eV": -5.3, "upper_mark_eV": -1.1}, "Cu 3d": {"electrons_per_atom": 9.8, "centre_eV": -2.27, "lower_mark_eV": -4.0, "upper_mark_eV": -1.1}, "P 3p": {"electrons_per_atom": 3.4, "centre_eV": -5.6, "lower_mark_eV": -7.2, "upper_mark_eV": -1.3}}, "states_at_the_fermi_level_per_eV_per_atom": 0.28, "mean_states_per_eV_per_atom_in_ranges_from_the_fermi_level": {"−1.5 to 0 eV": 1.33, "−0.3 to 0 eV": 0.29, "0 to 0.3 eV": 0.27, "0 to 1.5 eV": 0.3}, "shares_at_the_fermi_level_percent": {"Pd 4d": 37, "Cu 3d": 20, "P 3p": 13, "the rest": 30}, "states_at_the_fermi_level_per_eV_per_atom_of_its_element": {"Pd 4d": 0.21, "Cu 3d": 0.13, "P 3p": 0.44}}, "ground_state": {"method": "r²SCAN", "program": "our DFT code", "energy_above_hull_meV_per_atom": 13, "magnetic_order": "none"}, "notes_on_the_results": {"notes": ["Within 1.5 eV of the Fermi level the density of states, per eV and atom and averaged over about 0.1 eV, is highest (2.91) at −1.40 eV. Within 1.5 eV of the Fermi level it is lowest (0.24) at the upper end of that range."]}, "run_times": {"this_property": ["Our DFT code, r²SCAN single point with density of states (12 atoms, 9×9×9 k-mesh, 17×17×17 k-mesh for the density of states): 64 s on 16 vCPUs (AMD EPYC)."]}}